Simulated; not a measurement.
{"formula": "GaNbF6", "space_group": "R-3", "property": "dielectric response", "method": {"name": "r²SCAN perturbation theory, at 0 K", "program": "dft"}, "notes": ["The indices and the reflectance, at normal incidence, hold well below the gap and above the vibrations, and the polarisability is by Clausius and Mossotti's relation. A single permittivity is a mean over directions, and the single index and the reflectance follow from the mean electronic permittivity. The principal indices are listed lowest first, and the birefringence is their spread.", "Tensors have x along a and y in the plane of a and b, and a Born tensor is that of the atom at its site's listed position, with a row for each direction of the field.", "The listed frequencies are harmonic, at Γ and transverse, with each degenerate set given once, and a negative one is imaginary. Stability away from Γ wasn't calculated.", "The remaining notes are on the crystal's structure and ground state.", "The gap of a halide in r²SCAN is typically 25 to 35% too narrow, by our tests."], "caution": "Some of these results are doubtful; see the notes after them.", "structure": {"cell": {"a": 5.301, "c": 17.338}, "sites": [["Ga", "3a", 0, 0, 0], ["Nb", "3b", 0, 0, 0.5], ["F", "18f", -0.0034, 0.2902, 0.5643]], "relaxed_in": "r²SCAN", "starting_structure": "a calculated one, made by putting other elements into a structure from the Materials Project or the Crystallography Open Database and relaxing it with the learned potential PET-OMat"}, "values": {"static_permittivity": null, "electronic_permittivity": 2.56, "ionic_permittivity": null, "refractive_index": 1.6, "principal_refractive_indices": [1.577, 1.577, 1.641], "birefringence": 0.064, "reflectance_below_the_gap": 0.053, "electronic_polarisability_Å3_per_formula_unit": 11.5, "static_permittivity_tensor": null, "electronic_permittivity_tensor": [[2.49, 0, 0], [0, 2.49, 0], [0, 0, 2.69]], "born_charges_e": [{"site": "Ga", "mean": 1.88, "tensor": [[1.54, -0.19, 0], [0.19, 1.54, 0], [0, 0, 2.55]]}, {"site": "Nb", "mean": 5.62, "tensor": [[5.52, 0.44, 0], [-0.44, 5.52, 0], [0, 0, 5.8]]}, {"site": "F", "mean": -1.25, "tensor": [[-0.73, 0.23, 0.21], [0.31, -1.63, -1.01], [0.21, -0.97, -1.39]]}], "infrared_active_frequencies_cm-1": [-33, 53, 109, 113, 209, 226, 551, 583], "permittivity_that_each_adds": null, "other_optical_frequencies_cm-1": [63, 99, 261, 271, 540, 659], "highest_polar_longitudinal_frequency_cm-1": 696}, "ground_state": {"method": "r²SCAN", "program": "dft", "energy_above_hull_meV_per_atom": 74, "magnetic_order": "none"}, "notes_on_the_results": {"notes": ["The static permittivity is too unsure to count as a result. A vibration at Γ is imaginary, at 33i cm⁻¹, so in r²SCAN the crystal would distort, unless zero-point motion or heat holds it. The ions' response holds only at a minimum. Moving the atoms along the vibration at 33i cm⁻¹ would lower the space group to R3. From the electrons and the real vibrations alone, the static permittivity would be 13.1 in the plane of a and b and 4.40 along c, with a mean of 10.2. That leaves out a polar vibration that came out imaginary or at zero, so a real crystal's value may be far higher for a field along that vibration's dipole.", "The lowest optical vibration's kinetic energy is 67% Ga and 31% F, and the highest one's 100% F.", "The structure's symmetry forbids piezoelectricity."], "on_the_method": {"known_error": "In our tests against measurements, in r²SCAN, electronic permittivities under 5, in transition metals' compounds, were typically 10% off (4 crystals)."}}, "run_times": {"this_property": ["r²SCAN DFPT Γ-point phonons, permittivity and Born charges with their ground state (8 atoms, 81 k-points, further k-points of its own for the field's response): 18 s on 16 vCPUs (AMD EPYC)."]}}